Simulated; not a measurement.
{"formula": "SrCaGeS4", "space_group": "P2_1/m", "property": "large polarons", "method": {"name": "r²SCAN, by Fröhlich's model and Feynman's solution of it, from the band masses, the Born charges and the vibrations at Γ", "program": "dft", "known_error": "In our tests on six simple semiconductors and halides, the electrons' coupling lay within 20% of the value that follows from measurements in five (listed by Devreese, arXiv:cond-mat/0004497) and was half of it in CuCl (whose measured phonon we took from memory), and holes, edges of d or f bands and compounds of Pb, Bi or Po weren't tested."}, "notes": ["Masses are in electron masses, at the polar phonons' energy from each band edge, and α is the Fröhlich coupling. The model leaves out short-range forces, which can trap a carrier whatever its α.", "Here k is in the reciprocal vectors of the cell that is given.", "The remaining notes are on the crystal's structure and ground state.", "The gap in r²SCAN is typically 20 to 30% too narrow, by our tests."], "caution": "Some of these results are doubtful; see the notes after them.", "values": {"electron_frohlich_coupling": null, "electron_polaron_binding_meV": null, "electron_polaron_mass_m_e": null, "hole_frohlich_coupling": null, "hole_polaron_binding_meV": null, "hole_polaron_mass_m_e": null, "mean_longitudinal_polar_phonon_meV": null}, "structure": {"cell": {"a": 6.623, "b": 6.696, "c": 8.032, "beta": 107.45}, "sites": [["Sr", "2e", 0.2447, 0.25, 0.4373], ["Ca", "2e", 0.2737, 0.25, 0.9451], ["Ge", "2e", 0.7328, 0.25, 0.8132], ["S", "2e", 0.9242, 0.25, 0.6311], ["S", "2e", 0.9263, 0.25, 0.0863], ["S", "4f", 0.4924, 0.0026, 0.2426]], "relaxed_in": "r²SCAN", "starting_structure": "a calculated one from the Alexandria database"}, "ground_state": {"method": "r²SCAN", "program": "dft", "energy_above_hull_meV_per_atom": 26, "magnetic_order": "none"}, "notes_on_the_results": {"notes": ["A vibration at Γ is imaginary, at 72i cm⁻¹, so the crystal would distort. That vibration's kinetic energy is 72% S and 20% Ca.", "ε∞ is 4.67. What follows is for the undistorted crystal, and leaves out any vibration that stays imaginary with the long wave's own field. By the others, 1/ε∞ − 1/ε₀, as a mean over directions, is 0.169. The longitudinal polar modes that screen most lie between 5 and 54 meV. One mean stands for them only roughly. Of all this, only ε∞ counts as a value.", "Electrons, at the zone-boundary point k = (0.5, 0, 0): the conductivity mass is 0.84, and α uses ⟨√m⟩² = 0.95. Summed over the polar modes, α is 4.56, and with a mean phonon of 19 meV the length √(ħ/2mω) is 14.5 Å. The polaron is bound by 93.5 meV, and its mass is 6.5. With the band's anisotropy, the coupling is taken to add to the polaron's mass as α = 6.18 would in a round band. By direction and band, the masses run from about 0.48 to 2.6 or more, so one mass stands for them only roughly. The polaron's mass is unsure, since at so strong a coupling it rises steeply with any error in α, and the carrier may trap itself. None of these numbers for the electrons counts as a value, since the crystal would distort.", "Holes, at Γ: the conductivity mass is 0.75, and α uses ⟨√m⟩² = 1.0. Summed over the polar modes, α is 4.35, and with a mean phonon of 20 meV the length √(ħ/2mω) is 13.6 Å. The polaron is bound by 94.7 meV, and its mass is 16. With the band's anisotropy, the coupling is taken to add to the polaron's mass as α = 7.53 would in a round band. By direction and band, the masses run from about 0.31 to 2.7 or more, so one mass stands for them only roughly. The polaron's mass is unsure, since at so strong a coupling it rises steeply with any error in α, and the carrier may trap itself. None of these numbers for the holes counts as a value, since the crystal would distort."]}, "run_times": {"this_property": ["r²SCAN DFPT Γ-point phonons, permittivity and Born charges with their ground state (14 atoms, 48 k-points, further k-points of its own for the field's response): 98 s on 16 vCPUs (Intel Xeon).", "r²SCAN single point with band energies, 2 runs (14 atoms, 30 k-points, bands at 105 k-points): 13 to 29 s each on 16 vCPUs (Intel Xeon).", "Together these used 37 vCPU-minutes."]}}